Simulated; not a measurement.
{"property": "core-level binding energies and their shifts (XPS)", "surface": "Ru(0001), with a quarter layer of O in hcp hollows (2×2)", "species": "What this step leaves on the surface.", "step": "Dissociative adsorption, on Ru(0001), with a quarter layer of O in hcp hollows (2×2): ZnEt₂ dissociates at its bond to Et", "equation": "ZnEt₂ → ZnEt* + Et*", "notation": "A star marks what is bound to the surface. Et is ethyl.", "molecules": ["ZnEt₂, diethylzinc (DEZ)"], "structure_from": "r²SCAN+rVV10 in our DFT code relaxed it, after a search with a learned potential. In that functional the step's energy is -2.19 eV, where a negative one is downhill. That doesn't show that the step occurs, and the product may have lower forms.", "series": ["Core levels after a step on several surfaces: ZnEt₂ dissociates at its bond to Et, changing the surface"], "slab": "The slab was cut from the bulk crystal, with 4 atomic layers. The lowest 2 are held at the bulk's places. Here its cell has 64 Ru, 4 O, Zn, 4 C and 10 H in all, on 1.01 nm², which makes 0.99 of the added species per nm².", "definition": "A binding energy is the energy that takes one electron out of that atom's core shell, with the other electrons relaxed and the nuclei held, as in the main line of an X-ray photoelectron spectrum (XPS). It counts from the Fermi level. For a shift from a gas, the clean face's work function is added. A shift is this line less the other, so that a positive one is a higher binding energy. Its initial-state part is the change in the depth of the shell's Kohn–Sham level without a hole, and its final-state part is the rest, which is negative where the hole is better screened. Satellites, multiplets and vibrations are left out.", "method": "Plane-wave PAW DFT in VASP 6.6.1, in r²SCAN, RPBE and PBEsol, all on that one structure, with a cutoff of 450 eV, real-space projectors, Gaussian smearing of 0.15 eV, a shifted 3×3 mesh, and the Coulomb kernel cut off across the vacuum. The PAW files are Ru, O, Zn, C and H. Each energy is the difference of two self-consistent total energies, with and without the hole (ΔSCF). The hole is spherical and has no spin, and the rest of the core is frozen. The runs have no spin. The electron goes to the Fermi level. Our own classical correction, for a charge and its mirror image with the calculated dipole, takes out the repulsion of the hole's periodic images. Charges are Bader's, from critic2, and count the hole's own. They're only a rough guide to a shift, since a hole makes its atom's basin swell, and the border between two atoms of one element moves easily. So a species' gain of Bader electrons overstates what the hole draws from the slab, most of all where its atom is bonded to the surface. A bond here is a distance within about 0.4 Å of the sum of two covalent radii.", "scale": "The calculation gives only differences, so each functional is made to match one measured line of each element, which no shift depends on: Zn 2p3/2 at 1021.8 eV from the Fermi level in zinc (as given by the X-Ray Data Booklet); C 1s at 290.84 eV in CH4 gas (as given by Wang and Chong, 2025); Ru 3d5/2 at 280 eV from the Fermi level in ruthenium (as given by the X-Ray Data Booklet).", "known_errors": "Our lab check was on faces of metals, clean and with atoms or small molecules. r²SCAN missed 19 measured shifts of the substrate's own top atoms by 0.07 eV on average, or 20% of their mean size (RPBE by 0.06 eV and PBEsol by 0.06 eV), and by 0.1 at most, and had the right sign in 15 of the 15 of 0.2 eV or more. It missed 34 binding energies by 0.20 eV on average, or 0.05% (RPBE by 0.26 eV and PBEsol by 0.27 eV), and by 0.7 at most. In a change of those from one species or surface to another it missed by 0.29 eV, or 23% of the changes' mean size. That met our own marks. It had no case like this one, with such a species on this sort of substrate, so these values' errors may be larger. The scale of Zn is set in a metallic crystal, and carries over to other materials less well. On such scales r²SCAN's binding energies of gases were off from measurements by -0.1 to +0.1 eV for Sn, -1.2 to -0.3 eV for Ti, -1.1 to -0.3 eV for Cr, +0.3 to +0.4 eV for Fe and +0.2 to +0.9 eV for Co (at most 0.3%), and no other element was tested. A distance between such a line and another element's has that error too, and shifts between like compounds should be surer. On the molecules by which we chose the PAW files, r²SCAN's shifts differed on average from those of all-electron PySCF, whose whole core relaxes, by 0.14 eV for Zn (6%; 3 molecules; 0.29 eV in the final-state part alone), 0.05 eV for C (1%; 10 molecules; 0.03 eV in the final-state part alone) and 0.34 eV for Ru (5%; 3 molecules; 0.07 eV in the final-state part alone). In tests on Al, Cu or Ru, a line moved by 0.02 eV on average and 0.07 at most with the holes twice as far apart, at the same coverage (6 holes, in PBEsol); by 0.01 eV on average and 0.02 at most with a finer k-mesh (6 holes, in PBEsol); by 0.04 eV on average and 0.14 at most with a cutoff of 600 eV and exact projectors (6 holes, in r²SCAN). At the top of a tall species the holes' distance moved one by 0.11 eV. No thicker slab of a metal was tested. No shift of a surface species from a free molecule was checked against measurements, and such a one also has the error of the face's vacuum level. The lines are for this coverage, and include the field of the species in the other cells. In three PBEsol tests outside metals, a quarter of the coverage moved a line by 0.14 to 0.37 eV, or 14 to 27% of the species' change to the vacuum level. A line also depends on its structure: bonds 0.02 Å shorter moved one molecule's Hf 4f by 0.22 eV.", "substrate": {"about": "Its own lines are of a hole in a supercell of 96 atoms of the bulk crystal, at the slab's calculated lattice. The scales' crystals have lattices of their own, so even a pure metal's line can differ a little from the one that sets its scale.", "binding_energy_eV": {"Ru 3d5/2": {"r²SCAN": 279.99, "RPBE": 280.0, "PBEsol": 279.99}}, "clean_face's_work_function_eV": {"r²SCAN": 5.21, "RPBE": 5.02, "PBEsol": 5.3}, "work_function_with_the_species_in_r²SCAN_eV": 4.62}, "lines": [{"line": "Zn 2p3/2", "atom": "Zn1", "which_is": "Zn in C2H5Zn, bonded to C, and to 3 Ru of the surface", "atoms_like_it_with_itself": 1, "bond_lengths_ang": {"C": [1.95], "surface Ru": [2.59, 2.63, 2.69]}, "height_over_the_clean_face's_outermost_heavy_atom_ang": 1.0, "binding_energy_eV": {"r²SCAN": 1021.08, "RPBE": 1021.1, "PBEsol": 1021.06}, "shifts": [{"from": "free ZnEt2's Zn bonded to 2 C", "eV": {"r²SCAN": -2.13, "RPBE": -2.16, "PBEsol": -2.0}, "initial-state_part_in_r²SCAN_eV": 0.89, "final-state_part_in_r²SCAN_eV": -3.02}], "in_r²SCAN": {"bader_charge_without_and_with_the_hole_e": [0.55, 0.84], "species'_gain_of_bader_electrons_with_the_hole": 0.75, "correction_for_the_hole's_images_already_included_eV": -0.01}}, {"line": "C 1s", "atom": "C2", "which_is": "C in C2H5, bonded to 2 H and C, and to 2 Ru of the surface", "atoms_like_it_with_itself": 1, "bond_lengths_ang": {"H": [1.09, 1.12], "C": [1.51], "surface Ru": [2.18, 2.39]}, "height_over_the_clean_face's_outermost_heavy_atom_ang": 0.8, "binding_energy_eV": {"r²SCAN": 283.78, "RPBE": 283.86, "PBEsol": 283.95}, "shifts": [{"from": "free ZnEt2's C bonded to 2 H, C and Zn", "eV": {"r²SCAN": -0.46, "RPBE": -0.55, "PBEsol": -0.36}, "initial-state_part_in_r²SCAN_eV": 2.45, "final-state_part_in_r²SCAN_eV": -2.91}], "in_r²SCAN": {"bader_charge_without_and_with_the_hole_e": [-0.22, -1.11], "species'_gain_of_bader_electrons_with_the_hole": 0.73, "correction_for_the_hole's_images_already_included_eV": -0.01}}, {"line": "C 1s", "atom": "C3", "which_is": "C in C2H5Zn, bonded to 2 H, C and Zn", "atoms_like_it_with_itself": 1, "bond_lengths_ang": {"H": [1.09, 1.09], "C": [1.53], "Zn": [1.95]}, "height_over_the_clean_face's_outermost_heavy_atom_ang": 2.9, "binding_energy_eV": {"r²SCAN": 283.17, "RPBE": 283.3, "PBEsol": 283.32}, "shifts": [{"from": "free ZnEt2's C bonded to 2 H, C and Zn", "eV": {"r²SCAN": -1.08, "RPBE": -1.12, "PBEsol": -0.99}, "initial-state_part_in_r²SCAN_eV": 0.92, "final-state_part_in_r²SCAN_eV": -2.0}], "in_r²SCAN": {"bader_charge_without_and_with_the_hole_e": [-0.32, -1.12], "species'_gain_of_bader_electrons_with_the_hole": 0.64, "correction_for_the_hole's_images_already_included_eV": -0.21}}, {"line": "C 1s", "atom": "C4", "which_is": "C in C2H5, bonded to 3 H and C", "atoms_like_it_with_itself": 1, "bond_lengths_ang": {"H": [1.09, 1.1, 1.13], "C": [1.51]}, "height_over_the_clean_face's_outermost_heavy_atom_ang": 1.5, "binding_energy_eV": {"r²SCAN": 284.35, "RPBE": 284.35, "PBEsol": 284.32}, "shifts": [{"from": "free ZnEt2's C bonded to 3 H and C", "eV": {"r²SCAN": -0.81, "RPBE": -0.96, "PBEsol": -0.79}, "initial-state_part_in_r²SCAN_eV": 1.89, "final-state_part_in_r²SCAN_eV": -2.7}], "in_r²SCAN": {"bader_charge_without_and_with_the_hole_e": [-0.02, -1.1], "species'_gain_of_bader_electrons_with_the_hole": 0.57, "correction_for_the_hole's_images_already_included_eV": -0.03}}, {"line": "C 1s", "atom": "C5", "which_is": "C in C2H5Zn, bonded to 3 H and C", "atoms_like_it_with_itself": 1, "bond_lengths_ang": {"H": [1.09, 1.09, 1.1], "C": [1.53]}, "height_over_the_clean_face's_outermost_heavy_atom_ang": 3.1, "doubt": "With a hole in every cell the work function is under 2 eV, so the species probably draws too many electrons. In one such test, putting the holes twice as far apart cut those by 30%, and the line by 0.11 eV.", "binding_energy_eV": {"r²SCAN": 284.26, "RPBE": 284.37, "PBEsol": 284.27}, "shifts": [{"from": "free ZnEt2's C bonded to 3 H and C", "eV": {"r²SCAN": -0.9, "RPBE": -0.94, "PBEsol": -0.84}, "initial-state_part_in_r²SCAN_eV": 0.69, "final-state_part_in_r²SCAN_eV": -1.59}], "in_r²SCAN": {"bader_charge_without_and_with_the_hole_e": [0.05, -1.08], "species'_gain_of_bader_electrons_with_the_hole": 0.51, "correction_for_the_hole's_images_already_included_eV": -0.28}}, {"line": "Ru 3d5/2", "atom": "Ru6", "which_is": "surface Ru bonded to O and 9 Ru, and to C of the species", "atoms_like_it_with_itself": 2, "bond_lengths_ang": {"O": [2.03], "Ru": "2.54 to 2.87", "species C": [2.18]}, "height_over_the_clean_face's_outermost_heavy_atom_ang": -1.0, "binding_energy_eV": {"r²SCAN": 280.2, "RPBE": 280.18, "PBEsol": 280.18}, "shifts": [{"from": "the substrate's own line", "eV": {"r²SCAN": 0.2, "RPBE": 0.19, "PBEsol": 0.19}, "initial-state_part_in_r²SCAN_eV": 0.2, "final-state_part_in_r²SCAN_eV": 0.0}], "in_r²SCAN": {"bader_charge_without_and_with_the_hole_e": [0.32, -0.01], "range_of_the_like_atoms'_initial-state_shifts_from_this_one_eV": [0.0, 0.06], "correction_for_the_hole's_images_already_included_eV": 0.0}}, {"line": "Ru 3d5/2", "atom": "Ru7", "which_is": "surface Ru bonded to H and 9 Ru", "atoms_like_it_with_itself": 1, "bond_lengths_ang": {"H": [2.06], "Ru": "2.57 to 2.72"}, "height_over_the_clean_face's_outermost_heavy_atom_ang": -1.2, "binding_energy_eV": {"r²SCAN": 279.54, "RPBE": 279.57, "PBEsol": 279.6}, "shifts": [{"from": "the substrate's own line", "eV": {"r²SCAN": -0.45, "RPBE": -0.43, "PBEsol": -0.39}, "initial-state_part_in_r²SCAN_eV": -0.4, "final-state_part_in_r²SCAN_eV": -0.05}], "in_r²SCAN": {"bader_charge_without_and_with_the_hole_e": [0.05, -0.23], "correction_for_the_hole's_images_already_included_eV": 0.0}}, {"line": "Ru 3d5/2", "atom": "Ru8", "which_is": "surface Ru bonded to O and 9 Ru, and to Zn of the species", "atoms_like_it_with_itself": 3, "bond_lengths_ang": {"O": [2.02], "Ru": "2.58 to 2.84", "species Zn": [2.63]}, "height_over_the_clean_face's_outermost_heavy_atom_ang": -1.1, "binding_energy_eV": {"r²SCAN": 280.02, "RPBE": 280.0, "PBEsol": 280.01}, "shifts": [{"from": "the substrate's own line", "eV": {"r²SCAN": 0.02, "RPBE": 0.01, "PBEsol": 0.01}, "initial-state_part_in_r²SCAN_eV": 0.08, "final-state_part_in_r²SCAN_eV": -0.06}], "in_r²SCAN": {"bader_charge_without_and_with_the_hole_e": [0.15, -0.15], "correction_for_the_hole's_images_already_included_eV": 0.0}}], "agreement_of_the_functionals": {"shifts_whose_sign_they_agree_on": 7, "shifts_whose_sign_they_disagree_on": 0, "other_shifts_within_0.1_eV_of_zero_in_one_or_more": 1, "their_mean_span": "0.10 eV, or 14% of the shifts' mean size"}, "clean_face's_top_atoms'_binding_energies_in_r²SCAN_eV": ["Ru bonded to O and 9 Ru, 1.1 Å deep: 280.10", "Ru bonded to 9 Ru, 1.2 Å deep: 279.49", "Ru bonded to 12 Ru, 3.2 Å deep: 280.20"], "structure": {"about": "In Å, with z along the outward normal. The atoms with lines are numbered, and the rest of the species and the slab's nearest atoms follow.", "cell_ang": [[10.788, 0.0, 0.0], [-5.394, 9.343, 0.0], [0.0, 0.0, 22.0]], "atoms": ["Zn1 0.00 0.00 0.00", "C2 2.04 4.20 -0.22", "C3 0.43 -0.04 1.90", "C4 0.85 3.49 0.41", "C5 1.94 -0.20 2.09", "Ru6 2.72 3.30 -2.09", "Ru7 0.04 3.19 -2.25", "Ru8 -1.25 0.82 -2.17", "H 0.50 4.00 1.31", "H -0.08 3.48 -0.22", "H 1.10 2.46 0.66", "H 2.96 4.02 0.34", "H 1.93 5.31 -0.11", "H 2.50 0.63 1.63", "H 2.22 -0.23 3.15", "H 2.31 -1.12 1.63", "H -0.11 -0.88 2.34", "H 0.06 0.87 2.38", "O -2.68 1.66 -1.02", "O 2.77 1.58 -1.01", "Ru 1.47 5.51 -2.14", "O -0.03 6.35 -1.05", "Ru 1.43 3.99 -4.26", "Ru 0.04 1.61 -4.27", "Ru -1.33 3.99 -4.26", "Ru 0.04 -1.41 -2.17", "Ru -1.28 -0.67 -4.27", "Ru 1.34 0.82 -2.18", "Ru 4.06 5.52 -2.22", "Ru 4.06 3.97 -4.28", "Ru -2.65 -1.46 -2.27", "Ru -2.66 1.64 -4.33", "Ru 5.43 3.20 -2.28", "Ru -2.67 3.29 -2.17", "Ru -1.40 5.49 -2.19", "Ru 2.74 1.64 -4.33", "Ru -4.08 0.82 -2.17", "Ru 4.16 0.82 -2.18", "O 5.45 6.28 -1.00"]}, "run_times": ["the ground state of a slab in VASP, in PBEsol and then RPBE and then r²SCAN (83 atoms): 1,477 s on 16 vCPUs (Intel Xeon).", "a core hole of a slab in VASP, in PBEsol and then RPBE and then r²SCAN, 8 runs (83 atoms): 1,272 to 2,101 s each on 16 vCPUs (AMD EPYC, Intel Xeon)."]}